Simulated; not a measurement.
{"formula": "Li2Mg2(SO4)3", "space_group": "Pbcn", "property": "point defect", "of": {"defect": "interstitial H"}, "method": {"name": "r²SCAN supercell at one k-point, searched from several starting structures in PBEsol, corrected for its size, and set against HSE06's band edges", "program": "VASP 6.6.1, with our DFT code for the band edges and the permittivity, and pydefect 0.10.1 for the correction", "known_error": "Hydrogen's levels were 0.07 eV from measured ones on average in eight semiconductors, though in wide gaps it came out deep where a shallow state is also seen; formation energies were 0.5 eV off for Schottky and Frenkel pairs, nearly all in halides, and a like calculation of neutral oxygen vacancies was 0.8 eV off."}, "notes": ["Charges from +1 to −1 were calculated, in a supercell of 76 atoms whose images lie 8.6 Å apart. There, at one mean-value k-point, away from Γ, VASP relaxed eleven defect structures with PBEsol, and then, with r²SCAN, the best at each charge that the defect held. A relaxation stops, often at its first step in the second functional, once it is predicted to gain under 4 meV more in the first or 8 meV in the second, and that gain is counted. One that runs out of steps may have up to 50 meV left. The size correction (after Kumagai and Oba) uses a static permittivity of 5.2 to 5.5 by axis.", "Only its likeliest places were calculated, so a lower one may have been missed. Only the nearest neighbours are listed, so longer bonds may be left out. HSE06 often makes so wide a gap too narrow, by a few tenths of an eV or, in the widest, by over 2 eV, so levels may lie further from one edge or both than is given, and one just inside the true gap may be missed. The edges' error also passes into the formation energies of charged states, and of those with a shallow or localised carrier.", "The remaining notes are on the crystal's structure and ground state.", "The gap in r²SCAN is typically 20 to 30% too narrow, by our tests."], "values": {"host_band_gap_eV": 7.77, "stable_charges": [1, -1], "transition_levels": [{"charges": "+1/-1", "above_valence_band_eV": 4.2, "below_conduction_band_eV": 3.57}], "formation_energy_with_fermi_level_at_valence_band_top_eV": {"+1": -1.96, "0": 3.12, "-1": 6.43}, "formation_energy_with_fermi_level_in_mid_gap_eV": 1.92, "growth_for_these_energies": {"favours_the_defect": "most", "chemical_potentials_from_elements_at_0_K_eV": {"H": -0.71}, "in_equilibrium_with": ["H₂ gas at 1000 K and 1 bar"]}}, "structure": {"cell": {"a": 12.143, "b": 8.56, "c": 8.707}, "sites": [["Li", "8d", 0.1808, 0.2146, 0.2233], ["Mg", "8d", 0.1106, 0.2542, 0.5417], ["S", "4c", 0, 0.4528, 0.25], ["S", "8d", 0.1484, 0.1049, 0.8953], ["O", "8d", 0.0353, 0.1483, 0.9305], ["O", "8d", 0.0629, 0.4535, 0.6412], ["O", "8d", 0.0786, 0.3491, 0.332], ["O", "8d", 0.16, 0.0672, 0.3925], ["O", "8d", 0.1819, 0.1671, 0.7432], ["O", "8d", 0.2226, 0.1697, 0.015]], "relaxed_in": "r²SCAN", "starting_structure": "a measured one from the Crystallography Open Database"}, "ground_state": {"method": "r²SCAN", "program": "our DFT code", "energy_above_hull_meV_per_atom": 0, "magnetic_order": "none"}, "notes_on_the_results": {"notes": ["Aligned by the mean electrostatic potential, HSE06's valence-band top lies 0.87 eV below r²SCAN's, and its conduction-band bottom 0.40 eV above r²SCAN's, whose gap is 6.50 eV with the supercell's settings. Unless it is said below, a deep level stays put while those edges move, so its depth changes by that edge's shift.", "The level (+1/−1) takes more than one electron at once (negative U), and there the charge 0 lies 0.88 eV higher.", "At a charge of +1, it has 2 O at 1.17 to 1.25 Å. At a charge of −1, it has 1 O at 0.97 Å, and one O atom has moved 1.2 Å off its site.", "In r²SCAN the lowest state at a charge of −1 came from the proton's own structure, and lies 1.28 eV below the best from the other starting structures.", "H₂ is taken as no richer than at 1000 K and 1 bar, and all else is at 0 K. Steam and hydrogen's other gaseous compounds are counted only as solids at 0 K, so in a crystal that hydrogen reduces easily the true formation energy is higher. With the Fermi level less than 1.96 eV above the valence-band top, or less than 1.33 eV below the conduction-band bottom, its energy is below zero, so it would form until it had pushed the Fermi level back."]}, "run_times": {"this_property": ["Our DFT code, r²SCAN single point (76 atoms, 18 k-points): 9 s on 16 vCPUs (AMD EPYC).", "Our DFT code, HSE06 single point (76 atoms, 8 k-points): 5.8 min on 32 vCPUs (Intel Xeon).", "Our DFT code, r²SCAN single point with band energies (76 atoms, 24 k-points, bands at 4 k-points): 12 s on 16 vCPUs (AMD EPYC).", "Our DFT code, r²SCAN DFPT Γ-point phonons, permittivity and Born charges with their ground state (76 atoms, 18 k-points, further k-points of its own for the field's response): 9.7 min on 16 vCPUs (Intel Xeon).", "pydefect, finite-size charge corrections, 12 runs: 2 to 4 s each on 4 vCPUs (AMD EPYC), summing to 34 s.", "Its runs, timed or not, include those on the perfect crystal, and any on an element, but not those behind its hull of competing phases."]}}